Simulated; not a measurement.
{"formula": "TiSe3", "space_group": "P2_1/m", "property": "orbital make-up of the electronic states", "method": {"name": "r²SCAN+rVV10, with Löwdin's projections of the states", "program": "our DFT code", "known_error": "In our tests on 61 crystals, our DFT code and VASP agreed within 0.05 eV on a centre and 1 point on a share nine times in ten, but another choice of orbitals often changes a share by 10 to 60% of itself, and typically moves a centre by 0.1 eV, or by 0.3 for an early metal's d and 0.7 for a metal's p."}, "notes": ["Our DFT code projects the states on free atoms' orbitals, made orthogonal by Löwdin's method, and our own script averages over energy, so counts and shares are approximate.", "A shell's centre is the mean energy of the middle 80% of its filled states, over all its element's atoms, and its marks are the means around their 10% and 90% points. Its count includes its share of the bonds, so a formally empty shell has one too.", "Energies are from the valence-band top, and states are counted down to −17 eV. A shell may have gaps between its marks, so its centre is a mean and needn't be a level. Weight in a distant band can pull a mark far out, and the centre too.", "The shares of the highest filled and the lowest empty state are means over any states that are degenerate with them. Those within 0.3 eV can differ, since a flatter band nearby can outweigh that state.", "The rest of the states lies in shells that aren't named, such as most elements' outer s, or in no orbital, as between the atoms. Most metals' empty p shells aren't projected on, so their neighbours' counts and shares take in part of that weight.", "These states are calculated without spin–orbit coupling, which would split Se 4p."], "caution": "The crystal's structure or ground state is in some doubt; see the notes after the results.", "structure": {"cell": {"a": 5.328, "b": 3.551, "c": 9.279, "beta": 97.82}, "sites": [["Ti", "2e", 0.2144, 0.25, 0.3443], ["Se", "2e", 0.0465, 0.25, 0.8203], ["Se", "2e", 0.6132, 0.25, 0.8277], ["Se", "2e", 0.7371, 0.25, 0.4504]], "relaxed_in": "r²SCAN+rVV10", "starting_structure": "a calculated one from the Alexandria database"}, "values": {"filled_shells": {"Ti 3d": {"electrons_per_atom": 2.7, "centre_eV": -2.49, "lower_mark_eV": -7.1, "upper_mark_eV": -0.9}, "Se 4p": {"electrons_per_atom": 4.3, "centre_eV": -3.34, "lower_mark_eV": -6.1, "upper_mark_eV": -1.2}}, "shares_within_0.3_eV_of_the_valence_band_top_percent": {"Se 4p": 68, "Ti 3d": 30, "the rest": 2}, "shares_within_0.3_eV_of_the_conduction_band_bottom_percent": {"Se 4p": 49, "Ti 3d": 42, "the rest": 8}, "shares_of_the_highest_filled_state_percent": {"Se 4p": 60, "Ti 3d": 38, "the rest": 2}, "shares_of_the_lowest_empty_state_percent": {"Se 4p": 71, "Ti 3d": 21, "the rest": 8}}, "ground_state": {"method": "r²SCAN+rVV10", "program": "our DFT code", "energy_above_hull_meV_per_atom": 11, "magnetic_order": "none"}, "notes_on_the_results": {"notes": ["The remaining notes are on the crystal's structure and ground state.", "In r²SCAN+rVV10, a gap as narrow as this crystal's is often half the real one, or less."]}, "run_times": {"this_property": ["Our DFT code, r²SCAN+rVV10 single point with density of states (8 atoms, 192 k-points, 1,056-point k-mesh for the density of states): 15 s on 16 vCPUs (AMD EPYC)."]}}